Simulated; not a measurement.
{"formula": "ZrNi", "space_group": "Cmcm", "property": "sound speeds, the Debye temperature, and rough estimates of the thermal conductivity", "method": {"name": "Christoffel's equation for sound, starting from the crystal as relaxed in PBE+D3", "program": "dft", "run_in": "PBE+D3", "by_quantity": ["Debye temperature, longitudinal speed of sound, transverse speed of sound: PBE+D3, from the elastic constants"], "in_general": "The elastic constants, from strained cells in the ground state's own method, give the speeds and the Debye temperature. Cahill's model gives the conductivity of a glass, and Slack's formula a rough one for the crystal, with no scattering calculated and the anharmonicity guessed from Poisson's ratio. In our test on 51 measured crystals, with r²SCAN's elastic constants, Slack's was typically off by a factor of 2.6, either way. The ground state's own program gives the stresses. Our own scripts fit the elastic constants to them, and apply the published formulas."}, "structure": {"cell": {"a": 3.251, "b": 9.88, "c": 4.041}, "sites": [["Zr", "4c", 0, 0.1397, 0.25], ["Ni", "4c", 0, 0.4164, 0.25]], "relaxed_in": "PBE+D3", "starting_structure": "a measured one from the Crystallography Open Database"}, "values": {"longitudinal_sound_speed_of_a_polycrystal_in_km/s": 5.1, "shear_sound_speed_of_a_polycrystal_in_km/s": 2.23, "Debye_mean_of_the_sound_speeds_in_km/s": 2.46, "highest_sound_speed_in_any_direction_in_km/s": 5.77, "lowest_sound_speed_in_any_direction_in_km/s": 1.03, "acoustic_impedance_of_a_polycrystal_in_MRayl": 39.1, "Debye_temperature_from_the_elastic_constants_in_K": 289, "least_lattice_thermal_conductivity_at_300_K_by_Cahill's_model_in_W/(m_K)": 0.75, "lattice_thermal_conductivity_at_300_K_by_Slack's_formula_in_W/(m_K)": null}, "notes_on_the_results": {"notes": ["Sound, from the elastic constants by the DFT code's PBE+D3: in a polycrystal 5.10 km/s lengthwise and 2.23 in shear, from a bulk modulus of 149 GPa, a shear modulus of 38.1 GPa and a density of 7.67 g/cm³. Its acoustic impedance is 39.1 MRayl.", "The three waves' speeds in km/s are 4.96, 3.08 and 1.03 along a; 5.31, 3.37 and 1.03 along b; 5.28, 3.37 and 3.08 along c. Over all directions they range from 1.03 to 5.77.", "Debye temperature: 289 K, from a mean speed of 2.46 km/s, which is over the single crystal's directions and weights the slowest waves most.", "Cahill's model gives 0.75 W/(m K) at 300 K for the conductivity that its lattice would have as a glass, which is roughly the least that it could have.", "In PBE+D3 it is a metal, whose electrons carry and scatter heat, so Slack's estimate is left out."]}, "run_times": {"this_calculation": ["PBE+D3 relaxation in a fixed cell for the elastic constants, 6 runs (4 atoms, 9,522 k-points): from 47 s (4 steps) to 95 s (3 steps) on 16 vCPUs (AMD EPYC), summing to 6.9 min."]}}